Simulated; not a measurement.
{"formula": "C15H11AsOS2", "space_group": "Cc", "property": "Bader charges", "method": {"name": "r²SCAN+rVV10, with Bader's analysis of the density", "program": "our DFT code", "known_error": "In our tests on over 100 crystals, our DFT code's and VASP's mean charges of an element differed by 0.01 e in the median, and by about 0.3 e at most, in perchlorates, where our DFT code's match a calculation with all the electrons."}, "notes": ["Sites are numbered by element in the order of the structure's list, and are given only where an element's atoms differ by 0.05 e or more.", "A Bader charge is not an oxidation state: in a salt it's usually smaller, and in an alloy it also counts how the atoms share the space.", "Our own script averages the atoms' charges, and gives any maximum of the density on a bond between two like atoms of a non-metal or metalloid to those atoms.", "The remaining notes are on the crystal's structure and ground state.", "In a crystal of molecules, the gap in r²SCAN+rVV10 was typically 35 to 45% narrower than by G₀W₀ in our tests."], "structure": {"cell": {"a": 10.6, "b": 16.283, "c": 8.111, "beta": 100.49}, "sites": [["C", "4a", 0, 0.0217, 0], ["C", "4a", 0.0094, 0.1917, 0.9621], ["C", "4a", 0.05, 0.3405, 0.3659], ["C", "4a", 0.0873, 0.3752, 0.6487], ["C", "4a", 0.0941, 0.0572, 0.9225], ["C", "4a", 0.0984, 0.1424, 0.9036], ["C", "4a", 0.1325, 0.3332, 0.5226], ["C", "4a", 0.1662, 0.3707, 0.8117], ["C", "4a", 0.1924, 0.0721, 0.397], ["C", "4a", 0.2755, 0.3224, 0.8259], ["C", "4a", 0.2883, 0.3652, 0.1002], ["C", "4a", 0.3445, 0.3188, 0.9921], ["C", "4a", 0.4119, 0.4281, 0.5588], ["C", "4a", 0.4153, 0.3431, 0.5404], ["C", "4a", 0.4445, 0.1118, 0.8747], ["H", "4a", 0.0135, 0.2578, 0.9453], ["H", "4a", 0.0664, 0.3123, 0.251], ["H", "4a", 0.1074, 0.104, 0.3299], ["H", "4a", 0.1727, 0.1691, 0.8449], ["H", "4a", 0.2026, 0.0834, 0.5316], ["H", "4a", 0.2771, 0.094, 0.3523], ["H", "4a", 0.3207, 0.375, 0.2329], ["H", "4a", 0.3394, 0.4561, 0.6192], ["H", "4a", 0.3666, 0.0949, 0.7757], ["H", "4a", 0.4318, 0.2839, 0.0322], ["H", "4a", 0.4944, 0.4559, 0.0158], ["As", "4a", 0.2875, 0.2713, 0.6114], ["O", "4a", 0.1854, 0.0139, 0.863], ["S", "4a", 0.1507, 0.4132, 0.0003], ["S", "4a", 0.4433, 0.0775, 0.075]], "relaxed_in": "r²SCAN+rVV10", "starting_structure": "a measured one from the Crystallography Open Database"}, "values": {"mean_charges_e": {"C": -0.08, "H": 0.07, "As": 0.95, "O": -1.17, "S": 0.28}, "charges_of_unlike_sites_e": {"C1": -0.03, "C2": -0.04, "C3": 0.0, "C4": -0.23, "C5": 0.51, "C6": -0.02, "C7": -0.32, "C8": -0.23, "C9": 0.45, "C10": -0.32, "C11": -0.27, "C12": 0.0, "C13": -0.03, "C14": -0.35, "C15": -0.26, "H1": 0.05, "H2": 0.08, "H3": 0.05, "H4": 0.06, "H5": 0.04, "H6": 0.05, "H7": 0.12, "H8": 0.07, "H9": 0.12, "H10": 0.08, "H11": 0.07}, "mean_basin_volumes_Å3": {"C": 11.4, "H": 6.6, "As": 23.3, "O": 13.7, "S": 26.8}}, "ground_state": {"method": "r²SCAN+rVV10", "program": "our DFT code", "energy_above_hull_meV_per_atom": 260, "magnetic_order": "none"}, "notes_on_the_results": {"notes": ["The basins leave out 3% of the cell, where the density is under 0.001 electrons per bohr³."]}, "run_times": {"this_property": ["Our DFT code, r²SCAN+rVV10 single point with Bader charges (60 atoms, 75 k-points): 77 s on 16 vCPUs (Intel Xeon)."]}}